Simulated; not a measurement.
{"formula": "C4H6BCrF5N2", "space_group": "C2/c", "property": "infrared spectrum", "method": {"name": "r²SCAN+rVV10, from the harmonic vibrations at Γ and the Born charges, with those charges from Berry phases, and with the electronic permittivity in HSE06", "program": "dft", "known_error": "In our tests of r²SCAN on 200 measured infrared and Raman lines of 41 crystals, half of the frequencies were within 1.6% and nine in ten within 7%, soft ones worst, but no intensity was compared with a measurement; none of those tests was on a magnet."}, "notes": ["In our tests HSE06's electronic permittivity was 5% below the measured one in MnO, and 7 to 25% below PBEsol+U's in four oxides.", "By symmetry, the optical modes are 26Ag + 28Bg, seen in Raman spectra alone; and 28Au + 29Bu, seen in infrared spectra alone.", "Only a few kinds of bond are examined in naming a mode's motion, so it may also stretch others.", "The lines are at their harmonic, transverse frequencies. Stability away from Γ wasn't calculated. Intensities are areas, averaged over directions and for a mole of the formula as it's written. A relative one has the largest as 100, and is null where symmetry forbids the line. Brackets give the direction of the field that is absorbed. Only the main shares of the kinetic energy are given.", "Harmonic stretches of bonds to H lie several per cent above the real ones.", "The remaining notes are on the crystal's structure and ground state.", "Without a U, the gap in r²SCAN+rVV10 of a compound with moments on an open d shell can be several times too narrow.", "r²SCAN+rVV10 can choose the wrong magnetic order, or give one to a crystal that really has none."], "caution": "Some of these results are doubtful; see the notes after them.", "values": {"infrared_active_lines": 57, "strongest_line_cm-1": 1119, "its_intensity_km_per_mol": 650, "total_intensity_km_per_mol": 3363, "highest_polar_longitudinal_frequency_cm-1": 3143, "lines": [{"frequency_cm-1": 23, "symmetry": "Bg", "relative_intensity": null, "raman_active": true, "kinetic_energy": "F 65%, C 22%"}, {"frequency_cm-1": 39, "symmetry": "Bu (⊥ b)", "relative_intensity": 1, "raman_active": false, "kinetic_energy": "F 78%"}, {"frequency_cm-1": 44, "symmetry": "Bg", "relative_intensity": null, "raman_active": true, "kinetic_energy": "F 87%"}, {"frequency_cm-1": 49, "symmetry": "Au (∥ b)", "relative_intensity": 0, "raman_active": false, "kinetic_energy": "F 73%, C 16%", "motion": "turns BF₄ groups"}, {"frequency_cm-1": 55, "symmetry": "Bu (⊥ b)", "relative_intensity": 0, "raman_active": false, "kinetic_energy": "F 73%", "motion": "turns BF₄ groups"}, {"frequency_cm-1": 62, "symmetry": "Bu (⊥ b)", "relative_intensity": 0, "raman_active": false, "kinetic_energy": "F 34%, Cr 22%, C 22%"}, {"frequency_cm-1": 63, "symmetry": "Ag", "relative_intensity": null, "raman_active": true, "kinetic_energy": "F 91%", "motion": "turns BF₄ groups"}, {"frequency_cm-1": 74, "symmetry": "Bg", "relative_intensity": null, "raman_active": true, "kinetic_energy": "F 65%", "motion": "shifts BF₄ groups"}, {"frequency_cm-1": 85, "symmetry": "Au (∥ b)", "relative_intensity": 1, "raman_active": false, "kinetic_energy": "F 44%, C 21%, Cr 18%"}, {"frequency_cm-1": 89, "symmetry": "Bg", "relative_intensity": null, "raman_active": true, "kinetic_energy": "F 52%, N 27%"}, {"frequency_cm-1": 92, "symmetry": "Ag", "relative_intensity": null, "raman_active": true, "kinetic_energy": "F 38%, C 37%"}, {"frequency_cm-1": 93, "symmetry": "Bu (⊥ b)", "relative_intensity": 2, "raman_active": false, "kinetic_energy": "F 40%, C 22%, Cr 22%"}, {"frequency_cm-1": 107, "symmetry": "Ag", "relative_intensity": null, "raman_active": true, "kinetic_energy": "C 49%, F 31%, H 16%"}, {"frequency_cm-1": 108, "symmetry": "Bg", "relative_intensity": null, "raman_active": true, "kinetic_energy": "F 66%, N 20%", "motion": "turns BF₄ groups"}, {"frequency_cm-1": 109, "symmetry": "Au (∥ b)", "relative_intensity": 0, "raman_active": false, "kinetic_energy": "C 57%", "motion": "shifts C₂H₃N groups"}, {"frequency_cm-1": 116, "symmetry": "Au (∥ b)", "relative_intensity": 2, "raman_active": false, "kinetic_energy": "C 46%, H 32%, F 15%"}, {"frequency_cm-1": 118, "symmetry": "Bu (⊥ b)", "relative_intensity": 6, "raman_active": false, "kinetic_energy": "C 37%, F 36%, H 17%"}, {"frequency_cm-1": 120, "symmetry": "Bg", "relative_intensity": null, "raman_active": true, "kinetic_energy": "H 37%, C 31%, F 28%"}, {"frequency_cm-1": 123, "symmetry": "Ag", "relative_intensity": null, "raman_active": true, "kinetic_energy": "H 49%, C 32%, N 16%"}, {"frequency_cm-1": 124, "symmetry": "Bu (⊥ b)", "relative_intensity": 1, "raman_active": false, "kinetic_energy": "F 39%, C 33%, H 21%"}, {"frequency_cm-1": 130, "symmetry": "Bg", "relative_intensity": null, "raman_active": true, "kinetic_energy": "C 49%, H 33%", "motion": "turns C₂H₃N groups"}, {"frequency_cm-1": 132, "symmetry": "Bu (⊥ b)", "relative_intensity": 3, "raman_active": false, "kinetic_energy": "Cr 49%, F 25%"}, {"frequency_cm-1": 134, "symmetry": "Ag", "relative_intensity": null, "raman_active": true, "kinetic_energy": "N 36%, H 33%, C 23%", "motion": "turns C₂H₃N groups"}, {"frequency_cm-1": 135, "symmetry": "Au (∥ b)", "relative_intensity": 0, "raman_active": false, "kinetic_energy": "Cr 40%, C 22%, F 21%"}, {"frequency_cm-1": 139, "symmetry": "Au (∥ b)", "relative_intensity": 0, "raman_active": false, "kinetic_energy": "N 31%, H 24%, Cr 20%", "motion": "turns C₂H₃N groups"}, {"frequency_cm-1": 142, "symmetry": "Bg", "relative_intensity": null, "raman_active": true, "kinetic_energy": "N 36%, F 35%, C 19%"}, {"frequency_cm-1": 148, "symmetry": "Bu (⊥ b)", "relative_intensity": 0, "raman_active": false, "kinetic_energy": "H 73%", "motion": "turns C₂H₃N groups"}, {"frequency_cm-1": 149, "symmetry": "Ag", "relative_intensity": null, "raman_active": true, "kinetic_energy": "C 39%, H 33%, F 16%"}, {"frequency_cm-1": 154, "symmetry": "Au (∥ b)", "relative_intensity": 3, "raman_active": false, "kinetic_energy": "H 52%, F 16%, C 15%"}, {"frequency_cm-1": 155, "symmetry": "Bg", "relative_intensity": null, "raman_active": true, "kinetic_energy": "H 57%, C 32%", "motion": "turns C₂H₃N groups"}, {"frequency_cm-1": 172, "symmetry": "Ag", "relative_intensity": null, "raman_active": true, "kinetic_energy": "N 54%, C 28%", "motion": "turns C₂H₃N groups"}, {"frequency_cm-1": 178, "symmetry": "Bu (⊥ b)", "relative_intensity": 3, "raman_active": false, "kinetic_energy": "N 40%, Cr 30%, C 17%"}, {"frequency_cm-1": 201, "symmetry": "Au (∥ b)", "relative_intensity": 14, "raman_active": false, "kinetic_energy": "N 38%, Cr 34%, C 18%", "motion": "turns C₂H₃N groups"}, {"frequency_cm-1": 223, "symmetry": "Bu (⊥ b)", "relative_intensity": 2, "raman_active": false, "kinetic_energy": "F 33%, N 27%, C 20%"}, {"frequency_cm-1": 234, "symmetry": "Bg", "relative_intensity": null, "raman_active": true, "kinetic_energy": "F 38%, C 29%, N 27%"}, {"frequency_cm-1": 245, "symmetry": "Au (∥ b)", "relative_intensity": 2, "raman_active": false, "kinetic_energy": "N 28%, F 26%, Cr 21%"}, {"frequency_cm-1": 248, "symmetry": "Ag", "relative_intensity": null, "raman_active": true, "kinetic_energy": "F 48%, C 28%, N 20%"}, {"frequency_cm-1": 254, "symmetry": "Bu (⊥ b)", "relative_intensity": 3, "raman_active": false, "kinetic_energy": "F 55%, N 18%"}, {"frequency_cm-1": 265, "symmetry": "Bg", "relative_intensity": null, "raman_active": true, "kinetic_energy": "C 43%, N 34%, F 15%", "motion": "shifts C₂H₃N groups"}, {"frequency_cm-1": 283, "symmetry": "Ag", "relative_intensity": null, "raman_active": true, "kinetic_energy": "F 50%, C 26%, N 19%"}, {"frequency_cm-1": 346, "symmetry": "Ag", "relative_intensity": null, "raman_active": true, "kinetic_energy": "F 99%", "motion": "bends BF₄ groups"}, {"frequency_cm-1": 347, "symmetry": "Au (∥ b)", "relative_intensity": 0, "raman_active": false, "kinetic_energy": "F 83%", "motion": "bends BF₄ groups"}, {"frequency_cm-1": 350, "symmetry": "Bu (⊥ b)", "relative_intensity": 3, "raman_active": false, "kinetic_energy": "Cr 52%, C 31%", "motion": "stretches Cr–N"}, {"frequency_cm-1": 350, "symmetry": "Au (∥ b)", "relative_intensity": 0, "raman_active": false, "kinetic_energy": "Cr 38%, F 29%, C 21%"}, {"frequency_cm-1": 357, "symmetry": "Au (∥ b)", "relative_intensity": 1, "raman_active": false, "kinetic_energy": "F 86%", "motion": "bends BF₄ groups"}, {"frequency_cm-1": 360, "symmetry": "Ag", "relative_intensity": null, "raman_active": true, "kinetic_energy": "F 97%", "motion": "bends BF₄ groups"}, {"frequency_cm-1": 402, "symmetry": "Bg", "relative_intensity": null, "raman_active": true, "kinetic_energy": "C 50%, N 29%, H 21%", "motion": "bends C₂H₃N groups"}, {"frequency_cm-1": 404, "symmetry": "Ag", "relative_intensity": null, "raman_active": true, "kinetic_energy": "C 51%, N 27%, H 21%", "motion": "bends C₂H₃N groups"}, {"frequency_cm-1": 408, "symmetry": "Au (∥ b)", "relative_intensity": 0, "raman_active": false, "kinetic_energy": "C 47%, N 28%, H 19%", "motion": "bends C₂H₃N groups"}, {"frequency_cm-1": 408, "symmetry": "Bu (⊥ b)", "relative_intensity": 0, "raman_active": false, "kinetic_energy": "C 46%, N 33%, H 18%", "motion": "bends C₂H₃N groups"}, {"frequency_cm-1": 413, "symmetry": "Au (∥ b)", "relative_intensity": 2, "raman_active": false, "kinetic_energy": "C 35%, N 27%", "motion": "bends C₂H₃N groups"}, {"frequency_cm-1": 416, "symmetry": "Bg", "relative_intensity": null, "raman_active": true, "kinetic_energy": "C 46%, N 34%, H 19%", "motion": "bends C₂H₃N groups"}, {"frequency_cm-1": 417, "symmetry": "Ag", "relative_intensity": null, "raman_active": true, "kinetic_energy": "C 47%, N 32%, H 19%", "motion": "bends C₂H₃N groups"}, {"frequency_cm-1": 421, "symmetry": "Bu (⊥ b)", "relative_intensity": 0, "raman_active": false, "kinetic_energy": "C 43%, N 37%, H 17%", "motion": "bends C₂H₃N groups"}, {"frequency_cm-1": 450, "symmetry": "Au (∥ b)", "relative_intensity": 6, "raman_active": false, "kinetic_energy": "Cr 53%, F 21%", "motion": "stretches Cr–F"}, {"frequency_cm-1": 512, "symmetry": "Bu (⊥ b)", "relative_intensity": 1, "raman_active": false, "kinetic_energy": "F 92%", "motion": "bends BF₄ groups"}, {"frequency_cm-1": 513, "symmetry": "Au (∥ b)", "relative_intensity": 0, "raman_active": false, "kinetic_energy": "F 92%", "motion": "bends BF₄ groups"}, {"frequency_cm-1": 513, "symmetry": "Bg", "relative_intensity": null, "raman_active": true, "kinetic_energy": "F 92%", "motion": "bends BF₄ groups"}, {"frequency_cm-1": 513, "symmetry": "Ag", "relative_intensity": null, "raman_active": true, "kinetic_energy": "F 93%", "motion": "bends BF₄ groups"}, {"frequency_cm-1": 514, "symmetry": "Bg", "relative_intensity": null, "raman_active": true, "kinetic_energy": "F 98%", "motion": "stretches Cr–F"}, {"frequency_cm-1": 522, "symmetry": "Bu (⊥ b)", "relative_intensity": 4, "raman_active": false, "kinetic_energy": "F 92%", "motion": "bends BF₄ groups"}, {"frequency_cm-1": 533, "symmetry": "Bu (⊥ b)", "relative_intensity": 45, "raman_active": false, "kinetic_energy": "F 72%, Cr 28%", "motion": "stretches Cr–F"}, {"frequency_cm-1": 533, "symmetry": "Bg", "relative_intensity": null, "raman_active": true, "kinetic_energy": "F 95%", "motion": "bends BF₄ groups"}, {"frequency_cm-1": 764, "symmetry": "Au (∥ b)", "relative_intensity": 3, "raman_active": false, "kinetic_energy": "F 99%", "motion": "stretches B–F symmetrically"}, {"frequency_cm-1": 765, "symmetry": "Ag", "relative_intensity": null, "raman_active": true, "kinetic_energy": "F 99%", "motion": "stretches B–F symmetrically"}, {"frequency_cm-1": 968, "symmetry": "Bu (⊥ b)", "relative_intensity": 15, "raman_active": false, "kinetic_energy": "C 46%, N 26%", "motion": "stretches C–C"}, {"frequency_cm-1": 972, "symmetry": "Bg", "relative_intensity": null, "raman_active": true, "kinetic_energy": "C 53%, N 29%, H 16%", "motion": "stretches C–C"}, {"frequency_cm-1": 974, "symmetry": "Au (∥ b)", "relative_intensity": 0, "raman_active": false, "kinetic_energy": "C 55%, N 30%", "motion": "stretches C–C"}, {"frequency_cm-1": 974, "symmetry": "Ag", "relative_intensity": null, "raman_active": true, "kinetic_energy": "C 54%, N 29%, H 15%", "motion": "stretches C–C"}, {"frequency_cm-1": 985, "symmetry": "Bu (⊥ b)", "relative_intensity": 74, "raman_active": false, "kinetic_energy": "B 67%", "motion": "stretches B–F antisymmetrically"}, {"frequency_cm-1": 993, "symmetry": "Bg", "relative_intensity": null, "raman_active": true, "kinetic_energy": "B 75%, F 17%", "motion": "stretches B–F antisymmetrically"}, {"frequency_cm-1": 1022, "symmetry": "Bu (⊥ b)", "relative_intensity": 16, "raman_active": false, "kinetic_energy": "H 59%, C 34%", "motion": "bends C₂H₃N groups"}, {"frequency_cm-1": 1022, "symmetry": "Ag", "relative_intensity": null, "raman_active": true, "kinetic_energy": "H 56%, C 32%", "motion": "bends C₂H₃N groups"}, {"frequency_cm-1": 1025, "symmetry": "Bg", "relative_intensity": null, "raman_active": true, "kinetic_energy": "H 60%, C 33%", "motion": "bends C₂H₃N groups"}, {"frequency_cm-1": 1027, "symmetry": "Au (∥ b)", "relative_intensity": 10, "raman_active": false, "kinetic_energy": "H 63%, C 35%", "motion": "bends C₂H₃N groups"}, {"frequency_cm-1": 1041, "symmetry": "Au (∥ b)", "relative_intensity": 48, "raman_active": false, "kinetic_energy": "H 41%, B 29%, C 22%", "motion": "bends C₂H₃N groups"}, {"frequency_cm-1": 1042, "symmetry": "Bg", "relative_intensity": null, "raman_active": true, "kinetic_energy": "H 62%, C 33%", "motion": "bends C₂H₃N groups"}, {"frequency_cm-1": 1042, "symmetry": "Bu (⊥ b)", "relative_intensity": 12, "raman_active": false, "kinetic_energy": "H 63%, C 34%", "motion": "bends C₂H₃N groups"}, {"frequency_cm-1": 1042, "symmetry": "Ag", "relative_intensity": null, "raman_active": true, "kinetic_energy": "H 59%, C 30%", "motion": "bends C₂H₃N groups"}, {"frequency_cm-1": 1049, "symmetry": "Au (∥ b)", "relative_intensity": 53, "raman_active": false, "kinetic_energy": "B 50%, H 25%", "motion": "stretches B–F antisymmetrically"}, {"frequency_cm-1": 1067, "symmetry": "Ag", "relative_intensity": null, "raman_active": true, "kinetic_energy": "B 60%, F 15%, H 15%", "motion": "stretches B–F antisymmetrically"}, {"frequency_cm-1": 1118, "symmetry": "Bg", "relative_intensity": null, "raman_active": true, "kinetic_energy": "B 75%, F 20%", "motion": "stretches B–F antisymmetrically"}, {"frequency_cm-1": 1119, "symmetry": "Bu (⊥ b)", "relative_intensity": 100, "raman_active": false, "kinetic_energy": "B 75%, F 20%", "motion": "stretches B–F antisymmetrically"}, {"frequency_cm-1": 1363, "symmetry": "Bg", "relative_intensity": null, "raman_active": true, "kinetic_energy": "H 79%, C 21%", "motion": "bends C₂H₃N groups"}, {"frequency_cm-1": 1364, "symmetry": "Bu (⊥ b)", "relative_intensity": 4, "raman_active": false, "kinetic_energy": "H 79%, C 20%", "motion": "bends C₂H₃N groups"}, {"frequency_cm-1": 1369, "symmetry": "Au (∥ b)", "relative_intensity": 5, "raman_active": false, "kinetic_energy": "H 80%, C 20%", "motion": "bends C₂H₃N groups"}, {"frequency_cm-1": 1373, "symmetry": "Ag", "relative_intensity": null, "raman_active": true, "kinetic_energy": "H 79%, C 20%", "motion": "bends C₂H₃N groups"}, {"frequency_cm-1": 1410, "symmetry": "Bu (⊥ b)", "relative_intensity": 7, "raman_active": false, "kinetic_energy": "H 97%", "motion": "bends C₂H₃N groups"}, {"frequency_cm-1": 1419, "symmetry": "Au (∥ b)", "relative_intensity": 0, "raman_active": false, "kinetic_energy": "H 97%", "motion": "bends C₂H₃N groups"}, {"frequency_cm-1": 1423, "symmetry": "Ag", "relative_intensity": null, "raman_active": true, "kinetic_energy": "H 97%", "motion": "bends C₂H₃N groups"}, {"frequency_cm-1": 1425, "symmetry": "Bg", "relative_intensity": null, "raman_active": true, "kinetic_energy": "H 96%", "motion": "bends C₂H₃N groups"}, {"frequency_cm-1": 1428, "symmetry": "Bg", "relative_intensity": null, "raman_active": true, "kinetic_energy": "H 97%", "motion": "bends C₂H₃N groups"}, {"frequency_cm-1": 1431, "symmetry": "Bu (⊥ b)", "relative_intensity": 5, "raman_active": false, "kinetic_energy": "H 97%", "motion": "bends C₂H₃N groups"}, {"frequency_cm-1": 1451, "symmetry": "Ag", "relative_intensity": null, "raman_active": true, "kinetic_energy": "H 97%", "motion": "bends C₂H₃N groups"}, {"frequency_cm-1": 1455, "symmetry": "Au (∥ b)", "relative_intensity": 5, "raman_active": false, "kinetic_energy": "H 97%", "motion": "bends C₂H₃N groups"}, {"frequency_cm-1": 2323, "symmetry": "Ag", "relative_intensity": null, "raman_active": true, "kinetic_energy": "C 61%, N 39%", "motion": "stretches C–N"}, {"frequency_cm-1": 2324, "symmetry": "Bg", "relative_intensity": null, "raman_active": true, "kinetic_energy": "C 61%, N 39%", "motion": "stretches C–N"}, {"frequency_cm-1": 2325, "symmetry": "Au (∥ b)", "relative_intensity": 9, "raman_active": false, "kinetic_energy": "C 61%, N 38%", "motion": "stretches C–N"}, {"frequency_cm-1": 2326, "symmetry": "Bu (⊥ b)", "relative_intensity": 24, "raman_active": false, "kinetic_energy": "C 61%, N 38%", "motion": "stretches C–N"}, {"frequency_cm-1": 3045, "symmetry": "Ag", "relative_intensity": null, "raman_active": true, "kinetic_energy": "H 97%", "motion": "stretches C–H symmetrically"}, {"frequency_cm-1": 3046, "symmetry": "Au (∥ b)", "relative_intensity": 1, "raman_active": false, "kinetic_energy": "H 97%", "motion": "stretches C–H symmetrically"}, {"frequency_cm-1": 3048, "symmetry": "Bu (⊥ b)", "relative_intensity": 4, "raman_active": false, "kinetic_energy": "H 97%", "motion": "stretches C–H symmetrically"}, {"frequency_cm-1": 3048, "symmetry": "Bg", "relative_intensity": null, "raman_active": true, "kinetic_energy": "H 97%", "motion": "stretches C–H symmetrically"}, {"frequency_cm-1": 3128, "symmetry": "Ag", "relative_intensity": null, "raman_active": true, "kinetic_energy": "H 91%", "motion": "stretches C–H antisymmetrically"}, {"frequency_cm-1": 3128, "symmetry": "Bu (⊥ b)", "relative_intensity": 3, "raman_active": false, "kinetic_energy": "H 91%", "motion": "stretches C–H antisymmetrically"}, {"frequency_cm-1": 3128, "symmetry": "Bg", "relative_intensity": null, "raman_active": true, "kinetic_energy": "H 91%", "motion": "stretches C–H antisymmetrically"}, {"frequency_cm-1": 3129, "symmetry": "Au (∥ b)", "relative_intensity": 0, "raman_active": false, "kinetic_energy": "H 91%", "motion": "stretches C–H antisymmetrically"}, {"frequency_cm-1": 3143, "symmetry": "Bu (⊥ b)", "relative_intensity": 4, "raman_active": false, "kinetic_energy": "H 91%", "motion": "stretches C–H antisymmetrically"}, {"frequency_cm-1": 3143, "symmetry": "Bg", "relative_intensity": null, "raman_active": true, "kinetic_energy": "H 91%", "motion": "stretches C–H antisymmetrically"}, {"frequency_cm-1": 3143, "symmetry": "Au (∥ b)", "relative_intensity": 2, "raman_active": false, "kinetic_energy": "H 91%", "motion": "stretches C–H antisymmetrically"}, {"frequency_cm-1": 3143, "symmetry": "Ag", "relative_intensity": null, "raman_active": true, "kinetic_energy": "H 91%", "motion": "stretches C–H antisymmetrically"}]}, "structure": {"cell": {"a": 11.542, "b": 9.941, "c": 7.103, "beta": 91.32}, "sites": [["Cr", "4a", 0, 0, 0], ["B", "4e", 0, 0.3082, 0.25], ["C", "8f", 0.1668, 0.3239, 0.7541], ["C", "8f", 0.2423, 0.1089, 0.1421], ["N", "8f", 0.1666, 0.0581, 0.061], ["H", "8f", 0.0928, 0.3092, 0.8444], ["H", "8f", 0.141, 0.3844, 0.6323], ["H", "8f", 0.1985, 0.2261, 0.7082], ["F", "4e", 0, 0.9201, 0.25], ["F", "8f", 0.0503, 0.2247, 0.3918], ["F", "8f", 0.0865, 0.3867, 0.1732]], "relaxed_in": "r²SCAN+rVV10", "starting_structure": "a calculated one from the Open Quantum Materials Database"}, "ground_state": {"method": "r²SCAN+rVV10", "program": "dft", "energy_above_hull_meV_per_atom": 231, "magnetic_order": "antiferromagnetic"}, "notes_on_the_results": {"notes": ["The Born charges, as means over directions and each element's atoms, are 1.95 for Cr, 2.41 for B, 0.16 for C, −0.49 for N, 0.14 for H and −0.97 for F. A line's dipole needn't follow from the mean Born charges, since their principal values run from 1.30 to 2.67 for Cr, from −0.39 to 0.93 for C and from −1.92 to −0.57 for F.", "The lowest vibration at Γ, at 23 cm⁻¹, is too near zero to tell whether the crystal would distort."]}, "run_times": {"this_property": ["r²SCAN+rVV10 finite-difference Γ-point phonons with their ground state (38 atoms, 36 k-points, spin-polarised): 25 min on 16 vCPUs (AMD EPYC).", "r²SCAN+rVV10 single point with Berry-phase polarisation, 58 runs (38 atoms, 4×4×4 k-mesh, spin-polarised): 28 to 46 s each on 16 vCPUs (AMD EPYC), summing to 35 min.", "HSE06 single point (38 atoms, 18 k-points, spin-polarised): 61 s on 16 vCPUs (AMD EPYC).", "HSE06 DFPT permittivity and Born charges with their ground state (38 atoms, 18 k-points, further k-points of its own for the field's response, spin-polarised): 6.3 min on 32 vCPUs (AMD EPYC).", "Together these used 20 vCPU-hours."]}}